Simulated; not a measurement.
{"formula": "C4H6N10", "space_group": "P2_1/c", "property": "spin–orbit splittings at the band edges", "method": {"name": "r²SCAN with spin–orbit coupling", "program": "dft", "known_error": "In our tests on 11 semiconductors with no atom heavier than tellurium, r²SCAN's split-off energies were typically 5% under the measured ones (in Carrier and Wei, arXiv:cond-mat/0403409), while its gaps are usually too narrow, and its spin splittings have had only one test against measurement (Sakano et al., arXiv:1205.3005)."}, "notes": ["The bands, and so the gap, were made self-consistent with spin–orbit coupling, with no atom moved.", "The crystal has an inversion, which with time reversal keeps every level twofold, so no band's spins are split.", "Coordinates of k are in the reciprocal axes of the conventional cell."], "caution": "The crystal's structure or ground state is in some doubt; see the notes after the results.", "values": {"r²SCAN_gap_without_the_coupling_eV": 1.6, "r²SCAN_gap_with_the_coupling_eV": 1.59, "valence_top_at": "near k = (0.04, 0, 0.19)", "conduction_bottom_at": "Γ", "valence_spin_splitting_meV": 0, "valence_spin_splitting_coefficient_α_eV_Å": 0, "conduction_spin_splitting_meV": 0, "conduction_spin_splitting_coefficient_α_eV_Å": 0}, "structure": {"cell": {"a": 3.461, "b": 12.066, "c": 8.725, "beta": 105.26}, "sites": [["C", "4e", 0.2222, 0.215, 0.3727], ["C", "4e", 0.2764, 0.1112, 0.8863], ["H", "4e", 0.0729, 0.0532, 0.3286], ["H", "4e", 0.217, 0.7244, 0.3603], ["H", "4e", 0.3599, 0.0839, 0.5165], ["N", "4e", 0.0186, 0.1283, 0.7455], ["N", "4e", 0.0131, 0.7397, 0.7616], ["N", "4e", 0.2678, 0.1055, 0.4006], ["N", "4e", 0.3751, 0.0039, 0.9322], ["N", "4e", 0.4121, 0.2051, 0.9688]], "relaxed_in": "r²SCAN+rVV10", "starting_structure": "a measured one from the Crystallography Open Database"}, "ground_state": {"method": "r²SCAN+rVV10", "program": "dft", "energy_above_hull_meV_per_atom": 182, "magnetic_order": "none"}, "notes_on_the_results": {"notes": ["Without the coupling, neither edge is a threefold level that lies clear of the other bands, so no split-off energy is given.", "The remaining notes are on the crystal's structure and ground state.", "In our tests on crystals of molecules, so narrow a gap in r²SCAN+rVV10 was typically 25 to 40% narrower than HSE06's, which may itself be too narrow."]}, "run_times": {"this_property": ["r²SCAN single point (40 atoms, 28 k-points): 13 s on 4 vCPUs (AMD EPYC).", "r²SCAN single point (40 atoms, 132 k-points): 11 s on 16 vCPUs (AMD EPYC).", "r²SCAN single point with band energies, 2 runs (40 atoms, 28 k-points): 4 s (bands at 6 k-points) and 9 s (bands at 98 k-points) on 16 vCPUs (AMD EPYC).", "r²SCAN+SOC single point with band energies (40 atoms, 28 k-points, with a search for the band edges over many further k-points): 24 s on 16 vCPUs (AMD EPYC).", "Together these used 14 vCPU-minutes."]}}